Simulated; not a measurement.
{"formula": "IrBiSb", "space_group": "P2_1/c", "property": "band gap", "method": {"name": "HSE06, without phonons or spin–orbit coupling, but for the values that name the coupling", "program": "dft", "known_error": "In our tests on nine compounds of Pd, Pt or Ir without moments, none an oxide, fluoride or chloride, HSE06 missed the measured gap by 0.3 eV on average, either way."}, "notes": ["In our tests on eight semiconductors of Ru or Ir, HSE06's gaps were 0.3 eV wider than measured on average, and r²SCAN's were the nearer in six.", "HSE06's band edges were sought on its k-mesh, at points where the ground state's bands lie at or near their edges, and where its own levels pointed to a narrower gap. So a place that symmetry doesn't fix is usually taken from those bands, and is only rough.", "The change that spin–orbit coupling makes to the gap is from HSE06 made self-consistent with it.", "Coordinates of k are in the reciprocal axes of the conventional cell."], "values": {"band_gap_eV": 0.23, "gap_type": "indirect", "valence_top_at": "near k = (0.41, 0, −0.27)", "conduction_bottom_at": "zone-boundary point k = (0.5, 0.5, −0.5)", "least_direct_gap_eV": 0.61, "least_direct_gap_at": "near k = (0.46, 0.49, −0.54)", "band_gap_with_spin_orbit_eV": 0.28, "least_direct_gap_with_spin_orbit_eV": 0.59}, "structure": {"cell": {"a": 6.804, "b": 6.716, "c": 6.877, "beta": 114.97}, "sites": [["Ir", "4e", 0.2182, 0.0074, 0.2076], ["Bi", "4e", 0.351, 0.6362, 0.1263], ["Sb", "4e", 0.1524, 0.1391, 0.8278]], "relaxed_in": "r²SCAN", "starting_structure": "a calculated one, made by putting other elements into a structure from the Materials Project or the Crystallography Open Database and relaxing it with the learned potential PET-OMat"}, "ground_state": {"method": "r²SCAN", "program": "dft", "energy_above_hull_meV_per_atom": 0, "band_gap_eV": 0.07, "band_gap_with_spin_orbit_eV": 0.1, "magnetic_order": "none"}, "notes_on_the_results": {"notes": ["The coupling changes the ground state's gap by at most a third, and on average narrows its direct gaps by under a third of the least one, so the bands are taken not to be inverted by it."]}, "run_times": {"this_property": ["HSE06 single point with band energies, 11 runs (12 atoms): from 20 s (20 k-points, bands at 15 k-points) to 46 s (56 k-points, bands at 15 k-points) on 16 vCPUs (AMD EPYC), summing to 5.6 min.", "HSE06+SOC single point with band energies, 4 runs (12 atoms, 36 k-points): from 1.9 min (bands at 3 k-points) to 3.0 min (bands at 11 k-points) on 32 vCPUs (AMD EPYC), summing to 11 min.", "Together these used 7.2 vCPU-hours."]}}